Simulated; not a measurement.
{"formula": "ZrAu2", "space_group": "I4/mmm", "property": "magnetic ground state among collinear orders", "method": {"name": "r²SCAN", "program": "dft", "known_error": "On metals with no moment on V to Ni or in an f shell in our tests, it told rightly whether a magnet has a net moment or is an antiferromagnet in 4 of 7, gave moments to 7 of 18 that have no magnetic order, and made weak magnets' moments several times too large."}, "notes": ["The moments are spins alone, and a site's is that within a sphere whose radius is about 0.4 of its atom's shortest bond.", "The values with spin–orbit coupling rest on a further run, with no atom moved and the spins started along c. All the others leave it out."], "caution": "Some of these results are doubtful; see the notes after them.", "structure": {"cell": {"a": 3.573, "c": 8.82}, "sites": [["Zr", "2a", 0, 0, 0], ["Au", "4e", 0, 0, 0.3317]], "relaxed_in": "r²SCAN", "starting_structure": "a calculated one from the Materials Project"}, "values": {"magnetic_order": "antiferromagnetic", "kind_of_order_is_decided_in_this_method": false, "net_moment_μB_per_formula_unit": 0.0, "site_moments_μB": {"Zr": [0.22, -0.22]}, "with_spin_orbit": {"sizes_of_spin_moments_μB": {"Zr": 0.2}}, "without_it_on_the_same_k_points": {"sizes_of_spin_moments_μB": {"Zr": 0.22}}, "list_of_orders": [{"order": "the ground state's order (spins opposed in none of the Zr–Zr pairs at 5.05 Å and all at 5.08 Å)", "energy_meV_per_magnetic_atom": -2.4}, {"order": "parallel spins", "energy_meV_per_magnetic_atom": 0}, {"order": "no moments", "energy_meV_per_magnetic_atom": 13.5}]}, "ground_state": {"method": "r²SCAN", "program": "dft", "energy_above_hull_meV_per_atom": 0}, "notes_on_the_results": {"notes": ["By their coarse meshes of k-points, the list's energies can be several meV off.", "The magnetic order is undecided, since the lowest states are too close to rank with confidence. The values are for one of them. Spins are parallel out to 5.05 Å, and opposed in all of the Zr–Zr pairs at 5.08 Å and in none at 7.15 Å. The spins form alternating (001) layers, 4.4 Å apart. DFT often gives a metal weak moments that the real one lacks, so this one's may not be real.", "This is the lowest state found from six collinear starts. The list's distances and energies, per Zr, are from rougher runs with fewer k-points, on the structure relaxed from parallel spins. With the full k-points, and relaxed only where that promised a gain, this state lies 1.3 meV per Zr below parallel spins."]}}